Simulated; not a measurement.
{"formula": "Cu6FeGeSe8", "space_group": "F-43m", "property": "magnetic moments under pressure", "method": {"name": "r²SCAN, from cells of slightly less and more volume with the shape and atoms relaxed, at 0 K", "program": "dft", "known_error": "In our tests of r²SCAN on three strongly magnetic metals, the net moment's fall with pressure was within 12% of the measured one in two of them, but three times too small in YFe₂, and in 29 crystals whose d ln m/d ln V was 1 or more, another meta-GGA found no magnetic order in half, and typically differed by a factor of two in the rest."}, "notes": ["The remaining notes are on the crystal's structure and ground state.", "Without a U, r²SCAN can turn an insulating sulfide or selenide with moments into a metal, as r²SCAN did GaV₄S₈ in our tests, though most such metals had no gap in HSE06 either.", "r²SCAN can give a metal moments that are too large, or that the real one lacks, and can choose the wrong order."], "structure": {"cell": {"a": 11.012}, "sites": [["Cu", "24f", 0.2462, 0, 0], ["Fe", "4c", 0.25, 0.25, 0.25], ["Ge", "4d", 0.75, 0.75, 0.75], ["Se", "16e", 0.126, 0.126, 0.126], ["Se", "16e", 0.6237, 0.6237, 0.6237]], "relaxed_in": "r²SCAN", "starting_structure": "a calculated one, made by putting other elements into a structure from the Materials Project or the Crystallography Open Database and relaxing it with the learned potential PET-OMat"}, "values": {"log_moment_slope_with_log_volume": 1.09, "hydrostatic_bulk_modulus_GPa": 71.6}, "ground_state": {"method": "r²SCAN", "program": "dft", "energy_above_hull_meV_per_atom": 18, "magnetic_order": "ferromagnetic"}, "notes_on_the_results": {"notes": ["With 2% less and more volume (steps of 0.02 in ln V), and the shape and atoms relaxed, in the same magnetic order, the pressure changes by +1.50 and −1.36 GPa, which is a bulk modulus of 71.6 GPa.", "The integral of the spin density's size, which is 0.30 μB per atom, changes by −1.98% when squeezed and by +2.39% when stretched, so d ln m/d ln V is 1.09. The net moment changes by +0.032 and −0.058 μB per formula unit."]}, "run_times": {"this_property": ["r²SCAN relaxation in a fixed cell, 3 runs (16 atoms, 7×7×7 k-mesh, spin-polarised): from 47 s (2 steps) to 60 s (3 steps) on 16 vCPUs (Intel Xeon), summing to 2.6 min."]}}